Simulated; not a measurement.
{"formula": "Mg6Se5S", "space_group": "C2/m", "property": "point defect", "of": {"defect": "N on Se's site", "site": ["Se", "4g", 0, 0.3331, 0]}, "method": {"name": "HSE06 supercell at one k-point, with the atoms held where r²SCAN left them after a search in PBEsol, and corrected for its size", "program": "VASP 6.6.1, with our DFT code for the band gap and the permittivities, and pydefect 0.10.1 for the correction", "known_error": "Only two deep acceptors' levels were checked, which were 0.06 and 0.13 eV deeper than measured."}, "notes": ["Only the nearest neighbours are listed, so longer bonds may be left out.", "The remaining notes are on the crystal's structure and ground state.", "The gap in r²SCAN is typically 20 to 30% too narrow, by our tests."], "caution": "Some of these results are doubtful; see the notes after them.", "structure": {"cell": {"a": 6.65, "b": 11.519, "c": 6.648, "beta": 109.47}, "sites": [["Mg", "4i", 0.2573, 0, 0.7463], ["Mg", "8j", 0.2447, 0.3375, 0.7469], ["Se", "2a", 0, 0, 0], ["Se", "4g", 0, 0.3331, 0], ["Se", "4h", 0, 0.1669, 0.5], ["S", "2d", 0, 0.5, 0.5]], "relaxed_in": "r²SCAN", "starting_structure": "a calculated one from the Alexandria database"}, "values": {"host_band_gap_eV": 2.78, "stable_charges": null, "transition_levels": [{"charges": "+2/-1", "above_valence_band_eV": null, "below_conduction_band_eV": null}]}, "ground_state": {"method": "r²SCAN", "program": "our DFT code", "energy_above_hull_meV_per_atom": 16, "magnetic_order": "none"}, "notes_on_the_results": {"notes": ["Charges from +3 to −1 were calculated, in a supercell of 48 atoms whose images lie 10.2 Å apart. There, at one mean-value k-point, away from Γ, VASP relaxed 18 defect structures with PBEsol, and then, with r²SCAN, the best at each charge that the defect held. A relaxation stops, often at its first step in the second functional, once it is predicted to gain under 4 meV more in the first or 8 meV in the second, and that gain is counted. One that runs out of steps may have up to 50 meV left. The size correction (after Kumagai and Oba) uses a static permittivity of 17.1 to 17.2 by axis. Of three sites it is on the one that is lowest at a charge of −1, by 0.01 and 0.15 eV in PBEsol. Its other charges were started only there, and on another site its levels may differ.", "VASP then ran HSE06 on five of the defect's structures and on the perfect cell, with the atoms held. Those are the states that were stable in r²SCAN or might become so, and the hybrid hasn't tested any other charge. The valence-band top is the perfect cell's highest level, moved by r²SCAN's step from its k-point to the true top, and the gap of 2.8 eV is HSE06's by our DFT code.", "The study in r²SCAN has these doubts. The closed shell at a charge of +1 came out unstable beside a stable open one, from whose structure it wasn't started. So a lower form or spin of it may have been missed, and its energy and levels aren't settled. The hybrid ran only on its structures, so a level beside a charge of +1 isn't settled here either.", "As the Fermi level rises through the gap, the defect's charge seems to go from +2 to −1. (+2/−1) isn't settled, and came out 0.39 eV above the valence-band top and 2.38 eV below the conduction-band bottom. It takes more than one electron at once (negative U), and there the charge +1 lies 0.50 eV higher and 0 lies 0.36 eV higher by a hydrogen-like estimate.", "Counting from the valence-band top, the study from r²SCAN's energies, in the same gap, has (+2/−1) at 0.36 eV. Not all of that study's levels are settled.", "At a charge of −1, it has 6 Mg at 2.23 to 2.26 Å, where Se had 6 Mg at 2.70 to 2.77 Å. At a charge of +2, with one unpaired electron and 75% of the atoms' spin on one N and one S, it has 1 S at 1.64 Å and 3 Mg at 2.11 to 2.23 Å, where Se had 6 Mg at 2.70 to 2.77 Å (of which 3 Mg are now 3.38 to 3.59 Å away), and lies 0.9 Å off the site, and one S atom has moved 3.3 Å towards the defect's site.", "HSE06 often makes so wide a gap too narrow, by a few tenths of an eV or, in the widest, by over 2 eV, so levels may lie further from one edge or both than is given, and one just inside the true gap may be missed."]}, "run_times": {"this_property": ["Our DFT code, r²SCAN single point (12 atoms, 36 k-points): 6 s on 4 vCPUs (AMD EPYC).", "Our DFT code, HSE06 single point with band energies (12 atoms, 36 k-points, bands at 2 k-points): 66 s on 16 vCPUs (AMD EPYC).", "Our DFT code, r²SCAN single point with band energies (12 atoms, 100 k-points, bands at 4 k-points): 13 s on 4 vCPUs (AMD EPYC).", "Our DFT code, r²SCAN DFPT Γ-point phonons, permittivity and Born charges with their ground state (12 atoms, 4×4×4 k-mesh, further k-points of its own for the field's response): 51 s on 16 vCPUs (AMD EPYC).", "pydefect, finite-size charge corrections, 28 runs: 2 to 3 s each on 4 vCPUs, summing to 58 s.", "Its runs, timed or not, include those on the perfect crystal, and the semilocal search for the defect's structures."]}}